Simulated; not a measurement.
{"formula": "TmPt2", "space_group": "Fd-3m", "property": "relaxed structure and ground state", "method": {"name": "rVV10", "program": "VASP 6.6.1", "in_general": "The crystal is relaxed with density functional theory in VASP, a plane-wave PAW code, using rVV10, a nonlocal van der Waals functional, with spin. DFT starts from a learned potential's guess (PET-MAD or PET-OMat) where that lies near the starting structure, and from the starting structure too where the guess goes far. A few collinear magnetic orders are tried wherever a moment survives, and the relaxation keeps the starting symmetry unless such an order lowers it. All this is at 0 K, for perfectly ordered crystals, without zero-point energy, spin–orbit coupling or a Hubbard U. VASP gives the energies, forces and stresses, and our own optimiser moves the atoms and the cell, with the stress corrected for the finite cutoff.", "caveats": ["Holding 4f in the core can leave false steps in formation energy against La and Lu, which keep it in the valence. We haven't measured them in rVV10. A frozen 4f shell overstates the lanthanides' contraction. In our r²SCAN tests against measured cells, insulators' volumes were typically 2% too large with Pr or Nd and 1 to 2% too small with Dy to Tm, against 0.5% too large with Y, La or Lu.", "Our PAW files hold the 4f electrons of Tm in the core, as those of a trivalent ion, so its 4f moments and levels are left out unless a method treats that shell by name."]}, "notes": ["Tm is calculated as trivalent, with its 4f electrons held in the core, so their moment and levels are left out.", "Holding 4f in the core can leave false steps in formation energy against La and Lu, which keep it in the valence. We haven't measured them in rVV10. A frozen 4f shell overstates the lanthanides' contraction. In our r²SCAN tests against measured cells, insulators' volumes were typically 2% too large with Pr or Nd and 1 to 2% too small with Dy to Tm, against 0.5% too large with Y, La or Lu."], "values": {"volume_Å3_per_atom": 19.17, "density_g_per_cm3": 16.15, "formation_energy_eV_per_atom": -1.065, "band_gap_eV": 0.0, "magnetic_order_without_4f_moments": "none"}, "structure": {"origin_choice": 2, "cell": {"a": 7.719}, "sites": [["Tm", "8a", 0.125, 0.125, 0.125], ["Pt", "16d", 0.5, 0.5, 0.5]], "relaxed_in": "rVV10", "starting_structure": "a measured one from the Crystallography Open Database", "before_relaxation": {"space_group": "Fd-3m", "origin_choice": 2, "cell": {"a": 7.556}, "sites": [["Tm", "8a", 0.125, 0.125, 0.125], ["Pt", "16d", 0.5, 0.5, 0.5]]}}, "measured": ["Measured at an unlisted temperature: a = 7.556 Å (Moriarty et al., Acta Crystallographica 21, 840, 1966; COD 2310232). The relaxed volume is 6.6% larger."], "notes_on_the_results": {"notes": ["Relaxed TmPt₂: space group Fd-3m, 6 atoms in the primitive cell, 19.17 Å³ per atom, 16.15 g/cm³", "Neighbours: Tm has 12 Pt at 3.20 Å and 4 Tm at 3.34 Å. Pt has 6 Pt at 2.73 Å and 6 Tm at 3.20 Å [icosahedron].", "Formation energy: −1.065 eV per atom, from hcp Tm (space group P6_3/mmc) and fcc Pt (space group Fm-3m).", "Magnetism: no moments. No lower state came from starting with parallel spins. Tm's 4f moment is left out, since its 4f electrons are held in the core.", "Band gap (rVV10): none, so it is a metal. The density of states at the Fermi level, averaged over about 0.1 eV, is 0.67 per eV per atom."]}, "run_times": {"this_calculation": ["VASP, rVV10 single point, 4 runs (6 atoms): from 31 s (4×4×4 k-mesh, spin-polarised, light settings) to 56 s (6×6×6 k-mesh, spin-polarised, light settings) on 16 vCPUs (AMD EPYC), summing to 2.7 min.", "The learned potential PET-OMat, finite-difference Hessian to precondition DFT's relaxation (6 atoms): 11 s on 4 vCPUs (AMD EPYC).", "VASP, rVV10 relaxation (6 atoms, 6×6×6 k-mesh, 3 steps): 73 s on 16 vCPUs (AMD EPYC).", "VASP, rVV10 single point with band energies (6 atoms, 7×7×7 k-mesh, bands at 45 k-points): 67 s on 16 vCPUs (AMD EPYC).", "Together these used 81 vCPU-minutes."]}}